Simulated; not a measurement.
{"formula": "CaAl4O7", "space_group": "Pmn2_1", "property": "Bader charges", "method": {"name": "r²SCAN, with Bader's analysis of the density", "program": "our DFT code", "known_error": "In our tests on over 100 crystals, our DFT code's and VASP's mean charges of an element differed by 0.01 e in the median, and by about 0.3 e at most, in perchlorates, where our DFT code's match a calculation with all the electrons."}, "notes": ["Sites are numbered by element in the order of the structure's list, and are given only where an element's atoms differ by 0.05 e or more.", "A Bader charge is not an oxidation state: in a salt it's usually smaller, and in an alloy it also counts how the atoms share the space.", "Our own script averages the atoms' charges, and gives any maximum of the density on a bond between two like atoms of a non-metal or metalloid to those atoms.", "The remaining notes are on the crystal's structure and ground state.", "The gap in r²SCAN is typically 20 to 30% too narrow, by our tests."], "values": {"mean_charges_e": {"Ca": 1.68, "Al": 2.56, "O": -1.7}, "charges_of_unlike_sites_e": {"O1": -1.67, "O2": -1.69, "O3": -1.7, "O4": -1.74}, "mean_basin_volumes_Å3": {"Ca": 16.0, "Al": 3.5, "O": 18.4}}, "structure": {"cell": {"a": 12.684, "b": 5.12, "c": 4.906}, "sites": [["Ca", "2a", 0, 0.1583, 0], ["Al", "4b", 0.1191, 0.6723, 0.3609], ["Al", "4b", 0.2487, 0.1747, 0.3476], ["O", "2a", 0, 0.7952, 0.2428], ["O", "4b", 0.1323, 0.3427, 0.2716], ["O", "4b", 0.1339, 0.7286, 0.706], ["O", "4b", 0.2233, 0.8588, 0.2026]], "relaxed_in": "r²SCAN", "starting_structure": "a calculated one from the Alexandria database"}, "ground_state": {"method": "r²SCAN", "program": "our DFT code", "energy_above_hull_meV_per_atom": 113, "magnetic_order": "none"}, "notes_on_the_results": {"notes": ["The remaining notes are on the crystal's structure and ground state.", "Another structure of this formula, a measured one (COD 3500014) in space group C2/c, lies 110 meV per atom below the crystal."]}, "run_times": {"this_property": ["Our DFT code, r²SCAN single point with Bader charges (24 atoms, 120 k-points): 39 s on 4 vCPUs (AMD EPYC)."]}}